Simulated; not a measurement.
{"formula": "Zr4Ru3Pd", "space_group": "Pmmm", "property": "Mössbauer parameters", "of": {"nucleus": "99Ru"}, "method": {"name": "r²SCAN", "program": "dft", "known_error": "In our tests its isomer shifts missed 11 measured ones by 0.06 mm/s on average, of a range of 1.9."}, "notes": ["The parameters are for atoms at rest. Velocities are for the γ ray of 89.4 keV. The coupling is eQVzz, for the excited level's tabulated quadrupole moment Q of +231 mb (Stone, IAEA, INDC(NDS)-0833, 2021). A site's number counts its element's sites in the structure's order.", "The isomer shift is against Ru metal, from the density at the nucleus by a straight line that is fitted to the measured shifts of 11 sites. Four of those are complex ions, which we calculated in salts of our own choice. We haven't compared this nucleus's calculated couplings with measured ones."], "structure": {"cell": {"a": 3.255, "b": 4.665, "c": 9.281}, "sites": [["Zr", "1a", 0, 0, 0], ["Zr", "1c", 0, 0, 0.5], ["Zr", "2r", 0, 0.5, 0.2442], ["Ru", "1f", 0.5, 0.5, 0], ["Ru", "2s", 0.5, 0, 0.2486], ["Pd", "1h", 0.5, 0.5, 0.5]], "relaxed_in": "r²SCAN", "starting_structure": "a calculated one from the Alexandria database"}, "values": {"sites": {"Ru1": {"isomer_shift_mm_per_s": -0.03, "quadrupole_coupling_mm_per_s": 0.08, "Vzz_1e21_V_per_m2": 1.09, "asymmetry": 0.7, "Vzz_axis": "along c"}, "Ru2": {"isomer_shift_mm_per_s": 0.0, "quadrupole_coupling_mm_per_s": -0.16, "Vzz_1e21_V_per_m2": -2.05, "asymmetry": 0.38, "Vzz_axis": "along a"}}, "mean_isomer_shift_mm_per_s": -0.01}, "ground_state": {"method": "r²SCAN", "program": "dft", "energy_above_hull_meV_per_atom": 49, "magnetic_order": "none"}, "notes_on_the_results": {"notes": ["At Ru1, a coarser mesh of k-points changes the quadrupole coupling by 0.01 mm/s.", "By Löwdin's projections, Ru1's d orbitals hold 7.44 electrons, and dxy + dx²−y² − (dxz + dyz)/2 − dz² is −0.01, with z along the axis of Vzz; Ru2's d orbitals hold 7.44 electrons, and dxy + dx²−y² − (dxz + dyz)/2 − dz² is +0.03, with z along the axis of Vzz. These counts move charge from anions to cations, so they compare only between sites with like neighbours, and to about 0.03 electron. A positive imbalance makes Vzz more positive, but uneven p orbitals, which aren't counted, often outweigh it."]}, "run_times": {"this_property": ["r²SCAN single point with electric field gradients, 2 runs (8 atoms): 14 s (1,300 k-points) and 22 s (2,808 k-points) on 16 vCPUs (AMD EPYC).", "r²SCAN single point (8 atoms, 616 k-points): 32 s on 4 vCPUs (AMD EPYC).", "Together these used 12 vCPU-minutes."]}}